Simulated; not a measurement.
{"formula": "Mg5AgIn4", "space_group": "P4/mmm", "property": "relaxed structure and formation energy", "method": {"name": "r²SCAN", "program": "dft", "known_error": "On alloys and other crystals with few anions or none in our tests, it missed measured formation enthalpies by 0.05 eV per atom and volumes by 1.5% on average. Its competing phases and elements may have used any of our builds. Put on one zero, their energies agreed within 0.13 meV per atom in nine of ten, but about one magnetic run in fifty ended in another state."}, "notes": ["A learned potential took the relaxation's first steps, and DFT finished it. No distortion of lower symmetry was looked for, except any that an order of spins or orbitals brings, so the crystal may be unstable against one.", "The hull is built from a list of measured and predicted phases of these elements, in the same method. Most of those were relaxed by a learned potential and then loosely by DFT, which in a few left the potential's cell as it was.", "In our tests the cohesive energies of 22 transition metals missed by 0.4 eV per atom on average, and a compound carries its elements' errors in proportion.", "The states at the Fermi level are averaged over about 0.1 eV.", "A label such as Mg1 counts that element's sites, in the structure's order.", "The formation energy is relative to hcp Mg, fcc Ag and tetragonal In."], "caution": "Some of these results are doubtful; see the notes after them.", "structure": {"cell": {"a": 3.231, "c": 20.891}, "sites": [["Mg", "1a", 0, 0, 0], ["Mg", "2g", 0, 0, 0.2094], ["Mg", "2g", 0, 0, 0.4173], ["Ag", "1d", 0.5, 0.5, 0.5], ["In", "2h", 0.5, 0.5, 0.1046], ["In", "2h", 0.5, 0.5, 0.313]], "relaxed_in": "r²SCAN", "before_relaxation": {"source": "a guess, made by putting other elements into another crystal's structure, and relaxing or resizing it with learned potentials", "space_group": "P4/mmm", "cell": {"a": 3.225, "c": 20.716}, "sites": [["Mg", "1a", 0, 0, 0], ["Mg", "2g", 0, 0, 0.2093], ["Mg", "2g", 0, 0, 0.4178], ["Ag", "1d", 0.5, 0.5, 0.5], ["In", "2h", 0.5, 0.5, 0.1049], ["In", "2h", 0.5, 0.5, 0.3131]]}}, "values": {"formation_energy_eV_per_atom": -0.141, "energy_above_hull_meV_per_atom": 10, "cohesive_energy_eV_per_atom": 2.24, "band_gap_eV": 0.0, "states_at_fermi_level_per_eV_per_atom": 0.38, "unenhanced_sommerfeld_coefficient_mJ_per_K2_per_mol_of_atoms": 0.89, "density_g_per_cm3": 5.24, "volume_Å3_per_atom": 21.81, "magnetic_order": "none", "dimensions_of_bonding": 3, "is_polar": false, "nearest_neighbours_Å": {"Mg–Ag": 2.86, "Mg–In": 3.15}, "neighbours": {"Mg1": "8 In at 3.16 Å and 4 Mg at 3.23 Å [cuboctahedron]", "Mg2": "8 In (4 at 3.15 and 4 at 3.17 Å) and 4 Mg at 3.23 Å [cuboctahedron]", "Mg3": "4 Ag at 2.86 Å, 4 In at 3.16 Å and 4 Mg at 3.23 Å", "Ag": "8 Mg at 2.86 Å and 4 Ag at 3.23 Å [distorted cuboctahedron]", "In1": "8 Mg (4 at 3.16 and 4 at 3.17 Å) and 4 In at 3.23 Å [cuboctahedron]", "In2": "8 Mg (4 at 3.15 and 4 at 3.16 Å) and 4 In at 3.23 Å [cuboctahedron]"}, "shortest_distances_of_other_pairs_Å": {"Ag–In": 3.91}, "lowest_mixture_of_other_formulas": [{"formula": "MgIn", "space_group": "P4/mmm", "share_of_atoms": 0.8, "formation_energy_eV_per_atom": -0.136, "structure_is_from": "the Materials Project"}, {"formula": "MgAg", "space_group": "Pm-3m", "share_of_atoms": 0.2, "formation_energy_eV_per_atom": -0.212, "structure_is_by_analogy": true}], "energy_above_that_mixture_meV_per_atom": 10}, "notes_on_the_results": {"notes": ["Learned potentials relaxed some other structures of this formula and put them higher, and DFT didn't calculate them, so one may still be lower.", "The relaxed crystal is itself among the listed phases, one built by analogy with a form of Mg₅AgTl₄.", "No lower state came from starting with parallel or opposed spins."]}, "run_times": {"relaxation_and_ground_state": ["The learned potential PET-MAD, first guess at the structure, which DFT may not use (10 atoms): 14 s on 4 vCPUs (AMD EPYC).", "r²SCAN single point, 10 runs: from 7 s (10 atoms, 162 k-points, light settings) to 27 s (20 atoms, 72 k-points, spin-polarised, light settings) on 4 vCPUs (AMD EPYC), summing to 2.4 min.", "r²SCAN single point (20 atoms, 81 k-points, spin-polarised, light settings): 12 s on 16 vCPUs (AMD EPYC).", "r²SCAN relaxation (10 atoms, 196 k-points, 4 steps): 11 s on 16 vCPUs (AMD EPYC).", "r²SCAN single point with band energies (10 atoms, 196 k-points, bands at 126 k-points): 11 s on 16 vCPUs (AMD EPYC).", "Together these used 20 vCPU-minutes."]}}